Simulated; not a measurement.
{"series": "desorption of a group V dimer, as the reaction changes (crystal: Ge; face: (001)-2×1; cover of the other sites: none; site: the two atoms of one dimer; top layers: one whole layer of the element that leaves)", "what_changes": "the reaction", "about": "These values are gathered from the members' own records, and the series may have further members that aren't given here. A pair of members is compared in the methods that have both. The methods disagree on it if two put it in opposite orders, each by more than any stated margin, and it's otherwise too close to tell if one is within that margin. Signs are counted likewise. A percentage is null where the mean size is within the margin. Agreement between methods doesn't show that they're right.", "quantities": [{"quantity": "the largest rise on the whole way from the reactants to the products, any desorption included, in eV", "methods_and_checks": ["Plane-wave PAW DFT on slabs in the DFT code, with no zero-point terms. A learned potential proposed the structures, r²SCAN+rVV10 converged them, and any other method is a single point on those. This sort of step hasn't been checked against measurements. Where 17 of our saddles' energies from the gas were set against experiments, mostly for small molecules on silicon and metals, r²SCAN+rVV10 was off by 0.38 eV on average (70% of their mean size), and too low in 16. On the same structures the error was 0.30 eV (55%) in rev-vdW-DF2, 0.28 eV (51%) in RPBE. RPBE has no dispersion term, so can put a state that dispersion binds, as it does a large adsorbed molecule, far too high. The methods' agreement is therefore also counted without it."], "members": [{"member": "2 As (top layer) → As₂(g) + a dimer vacancy, at the two atoms of one dimer (bare As and bare As)", "note": "No saddle was found. Its own record lists a doubt.", "r²SCAN+rVV10": 5.35, "HSE06-D3(BJ)": 5.69, "rev-vdW-DF2": 4.61, "RPBE": 3.93}, {"member": "2 Bi (top layer) → Bi₂(g) + a dimer vacancy, at the two atoms of one dimer (bare Bi and bare Bi)", "note": "No saddle was found. Its own record lists a doubt. On a finer k-mesh, r²SCAN+rVV10 gives 4.32 eV.", "r²SCAN+rVV10": 4.36, "HSE06-D3(BJ)": 5.23, "rev-vdW-DF2": 3.47, "RPBE": 2.24}, {"member": "2 P (top layer) → P₂(g) + a dimer vacancy, at the two atoms of one dimer (bare P and bare P)", "note": "No saddle was found. Its own record lists a doubt.", "r²SCAN+rVV10": 4.64, "HSE06-D3(BJ)": 4.93, "rev-vdW-DF2": 4.43, "RPBE": 3.78}, {"member": "2 Sb (top layer) → Sb₂(g) + a dimer vacancy, at the two atoms of one dimer (bare Sb and bare Sb)", "note": "No saddle was found. Its own record lists a doubt.", "r²SCAN+rVV10": 5.18, "HSE06-D3(BJ)": 5.92, "rev-vdW-DF2": 4.23, "RPBE": 3.15}], "agreement": {"margin": 0.03, "all methods but RPBE": {"on_each_member's_sign": {"agree": 4, "disagree": 0}, "on_each_pair's_order": {"agree": 3, "disagree": 3}}, "all methods": {"on_each_member's_sign": {"agree": 4, "disagree": 0}, "on_each_pair's_order": {"agree": 3, "disagree": 3}}, "HSE06-D3(BJ) against r²SCAN+rVV10": {"on_each_member's_sign": {"agree": 4, "disagree": 0}, "on_each_pair's_order": {"agree": 4, "disagree": 2}, "mean_difference": 0.56, "mean_absolute_difference_as_percent_of_the_mean_size": 11.5, "mean_absolute_difference_in_changes_between_members_as_percent_of_their_mean_size": 61.0}, "rev-vdW-DF2 against r²SCAN+rVV10": {"on_each_member's_sign": {"agree": 4, "disagree": 0}, "on_each_pair's_order": {"agree": 5, "disagree": 1}, "mean_difference": -0.697, "mean_absolute_difference_as_percent_of_the_mean_size": 14.3, "mean_absolute_difference_in_changes_between_members_as_percent_of_their_mean_size": 67.5}, "RPBE against r²SCAN+rVV10": {"on_each_member's_sign": {"agree": 4, "disagree": 0}, "on_each_pair's_order": {"agree": 5, "disagree": 1}, "mean_difference": -1.61, "mean_absolute_difference_as_percent_of_the_mean_size": 32.9, "mean_absolute_difference_in_changes_between_members_as_percent_of_their_mean_size": 125.1}}}, {"quantity": "the reaction energy, in eV", "methods_and_checks": ["Plane-wave PAW DFT on slabs in the DFT code, with no zero-point terms. A learned potential proposed the structures, r²SCAN+rVV10 converged them, and any other method is a single point on those. This sort of step hasn't been checked against measurements. Where 17 of our saddles' energies from the gas were set against experiments, mostly for small molecules on silicon and metals, r²SCAN+rVV10 was off by 0.38 eV on average (70% of their mean size), and too low in 16. On the same structures the error was 0.30 eV (55%) in rev-vdW-DF2, 0.28 eV (51%) in RPBE. RPBE has no dispersion term, so can put a state that dispersion binds, as it does a large adsorbed molecule, far too high. The methods' agreement is therefore also counted without it."], "members": [{"member": "2 As (top layer) → As₂(g) + a dimer vacancy, at the two atoms of one dimer (bare As and bare As)", "note": "Its own record lists a doubt.", "r²SCAN+rVV10": 5.35, "HSE06-D3(BJ)": 5.69, "rev-vdW-DF2": 4.61, "RPBE": 3.93}, {"member": "2 Bi (top layer) → Bi₂(g) + a dimer vacancy, at the two atoms of one dimer (bare Bi and bare Bi)", "note": "Its own record lists a doubt. On a finer k-mesh, r²SCAN+rVV10 gives 4.32 eV.", "r²SCAN+rVV10": 4.36, "HSE06-D3(BJ)": 5.23, "rev-vdW-DF2": 3.47, "RPBE": 2.24}, {"member": "2 P (top layer) → P₂(g) + a dimer vacancy, at the two atoms of one dimer (bare P and bare P)", "note": "Its own record lists a doubt.", "r²SCAN+rVV10": 4.64, "HSE06-D3(BJ)": 4.93, "rev-vdW-DF2": 4.43, "RPBE": 3.78}, {"member": "2 Sb (top layer) → Sb₂(g) + a dimer vacancy, at the two atoms of one dimer (bare Sb and bare Sb)", "note": "Its own record lists a doubt.", "r²SCAN+rVV10": 5.18, "HSE06-D3(BJ)": 5.92, "rev-vdW-DF2": 4.23, "RPBE": 3.15}], "agreement": {"margin": 0.03, "all methods but RPBE": {"on_each_member's_sign": {"agree": 4, "disagree": 0}, "on_each_pair's_order": {"agree": 3, "disagree": 3}}, "all methods": {"on_each_member's_sign": {"agree": 4, "disagree": 0}, "on_each_pair's_order": {"agree": 3, "disagree": 3}}, "HSE06-D3(BJ) against r²SCAN+rVV10": {"on_each_member's_sign": {"agree": 4, "disagree": 0}, "on_each_pair's_order": {"agree": 4, "disagree": 2}, "mean_difference": 0.56, "mean_absolute_difference_as_percent_of_the_mean_size": 11.5, "mean_absolute_difference_in_changes_between_members_as_percent_of_their_mean_size": 61.0}, "rev-vdW-DF2 against r²SCAN+rVV10": {"on_each_member's_sign": {"agree": 4, "disagree": 0}, "on_each_pair's_order": {"agree": 5, "disagree": 1}, "mean_difference": -0.697, "mean_absolute_difference_as_percent_of_the_mean_size": 14.3, "mean_absolute_difference_in_changes_between_members_as_percent_of_their_mean_size": 67.5}, "RPBE against r²SCAN+rVV10": {"on_each_member's_sign": {"agree": 4, "disagree": 0}, "on_each_pair's_order": {"agree": 5, "disagree": 1}, "mean_difference": -1.61, "mean_absolute_difference_as_percent_of_the_mean_size": 32.9, "mean_absolute_difference_in_changes_between_members_as_percent_of_their_mean_size": 125.1}}}]}